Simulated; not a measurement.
{"formula": "Au2(SeO3)2(SeO4)", "space_group": "Cmc2_1", "property": "point defect", "of": {"defect": "Au vacancy"}, "method": {"name": "r²SCAN+rVV10 supercell at one k-point, searched from several starting structures in PBEsol, corrected for its size, and set against HSE06's band edges", "program": "VASP 6.6.1, with our DFT code for the band edges and the permittivity, and pydefect 0.10.1 for the correction", "known_error": "This sort of defect wasn't checked systematically, but donors' levels deeper than 0.1 eV were 0.4 eV from measured ones on average, and anion vacancies' 0.6 eV; formation energies were 0.5 eV off for Schottky and Frenkel pairs, nearly all in halides, and a like calculation of neutral oxygen vacancies was 0.8 eV off."}, "notes": ["Charges from +1 to −1 were calculated, in a supercell of 90 atoms whose images lie 10.4 Å apart. There, at one mean-value k-point, away from Γ, VASP relaxed twelve defect structures with PBEsol, and then, with r²SCAN+rVV10, the best at each charge that the defect held. A relaxation stops, often at its first step in the second functional, once it is predicted to gain under 4 meV more in the first or 8 meV in the second, and that gain is counted. One that runs out of steps may have up to 50 meV left. The size correction (after Kumagai and Oba) uses a static permittivity of 4.3 to 8.4 by axis.", "Each charge's spin was chosen at a k-point that splits degenerate levels, and in PBEsol unless another came close there, so a higher one may be the true one. Only the nearest neighbours are listed, so longer bonds may be left out. HSE06 often makes so wide a gap too narrow, by a few tenths of an eV or, in the widest, by over 2 eV, so levels may lie further from one edge or both than is given, and one just inside the true gap may be missed. The edges' error also passes into the formation energies of charged states, and of those with a shallow or localised carrier.", "The remaining notes are on the crystal's structure and ground state.", "In our tests on compounds of Rh, Ir, Pd, Pt or Au with oxygen or a halogen, the gap in r²SCAN+rVV10 was typically 30 to 50% narrower than HSE06's, which may itself be too wide."], "caution": "Some of these results are doubtful; see the notes after them.", "values": {"host_band_gap_eV": 2.67, "stable_charges": null, "transition_levels": [{"charges": "+1/-1", "above_valence_band_eV": 1.9, "below_conduction_band_eV": 0.77}], "formation_energy_with_fermi_level_at_valence_band_top_eV": {"+1": 1.83, "-1": 5.63}, "formation_energy_with_fermi_level_in_mid_gap_eV": 3.17, "growth_for_these_energies": {"chemical_potentials_from_elements_at_0_K_eV": {"Au": -0.43}, "in_equilibrium_with": ["solid Au₂O₃ from the Materials Project"]}, "unpaired_electrons": {"+1": 0, "-1": 2}}, "structure": {"cell": {"a": 16.738, "b": 6.293, "c": 8.269}, "sites": [["Au", "8b", 0.1597, 0.0324, 0], ["Se", "4a", 0, 0.1351, 0.6558], ["Se", "8b", 0.1605, 0.4587, 0.3785], ["O", "4a", 0, 0.2349, 0.476], ["O", "4a", 0, 0.2897, 0.8111], ["O", "8b", 0.0793, 0.0362, 0.1783], ["O", "8b", 0.1533, 0.3461, 0.0219], ["O", "8b", 0.1698, 0.2776, 0.535], ["O", "8b", 0.2402, 0.0287, 0.8212]], "relaxed_in": "r²SCAN+rVV10", "starting_structure": "a measured one from the Crystallography Open Database"}, "ground_state": {"method": "r²SCAN+rVV10", "program": "our DFT code", "energy_above_hull_meV_per_atom": 8, "magnetic_order": "none"}, "notes_on_the_results": {"notes": ["Aligned by the mean electrostatic potential, HSE06's valence-band top lies 0.86 eV below r²SCAN+rVV10's, and its conduction-band bottom 0.47 eV above r²SCAN+rVV10's, whose gap is 1.34 eV with the supercell's settings. These values leave out spin–orbit coupling, which widens the ground state's gap by 0.08 eV. Unless it is said below, a deep level stays put while those edges move, so its depth changes by that edge's shift.", "The level (+1/−1) takes more than one electron at once (negative U), and there the charge 0 lies 0.21 eV higher with its electron self-trapped (and its self-interaction taken out).", "At a charge of −1, with two unpaired electrons and 76% of the atoms' spin on four O, its 4 nearest O (at first 1.99 Å away) move by up to 0.2 Å inwards. At a charge of +1, one O atom nearby moves 1.7 Å towards the site, and then has 1 Se at 1.61 Å, while 2 other O atoms move 0.9 to 1.6 Å, and 4 atoms have between them formed 2 O–O bonds of 1.44 to 1.47 Å.", "By these energies the crystal can't form from O₂ at 1000 K and 1 bar (−1.10 eV for O), so, of the growths that its competing phases allow, the one that needs the least of that gas is taken, whether or not it is the best. These energies put the crystal 4 meV per atom above its competing phases of other formulas, which is within the functional's error, so it is taken as level with them, which narrows the chemical potentials' range or fixes them.", "These further numbers aren't settled. The distortion that traps the electron costs 0.57 eV, so that its light would peak at 1.54 eV.", "A separate search, for the crystal's doping limits, found this defect lower, with a formation energy at the valence-band top of 7.79 eV at a charge of −2. So which charges are stable isn't settled, nor is any level or energy that this undercuts.", "These numbers aren't settled, and are only for information. The charges that came out stable are +1 and −1.", "With the Fermi level at the valence-band top, the formation energy is 3.94 eV at a charge of 0. By these runs that charge is never stable."]}, "run_times": {"this_property": ["Our DFT code, r²SCAN single point (30 atoms, 24 k-points): 29 s on 4 vCPUs (AMD EPYC).", "Our DFT code, r²SCAN single point (30 atoms, 96 k-points): 18 s on 16 vCPUs (AMD EPYC).", "Our DFT code, r²SCAN single point with band energies (30 atoms, 24 k-points, bands at 49 k-points): 26 s on 16 vCPUs (AMD EPYC).", "Our DFT code, r²SCAN single point with band energies, 2 runs (30 atoms): 30 s (24 k-points, bands at 8 k-points) and 31 s (48 k-points, bands at 4 k-points) on 4 vCPUs.", "Our DFT code, HSE06 single point (30 atoms, 48 k-points): 2.3 min on 32 vCPUs (AMD EPYC).", "Our DFT code, r²SCAN DFPT Γ-point phonons, permittivity and Born charges with their ground state (30 atoms, 48 k-points, further k-points of its own for the field's response): 12 s on one H100 GPU.", "pydefect, finite-size charge corrections, 16 runs: 2 to 4 s each on 4 vCPUs, summing to 46 s.", "Its runs, timed or not, include those on the perfect crystal, and any on an element, but not those behind its hull of competing phases."]}}